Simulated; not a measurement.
{"material": "Al0.67Sc0.33N with As on 8.33% of the anion sites, stress-free", "series": ["Wurtzites with 4 As on anion sites, in a cell of 48 formula units, stress-free: the host changes", "Al0.67Sc0.33N with n As on anion sites, in a cell of 48 formula units, stress-free: the number n changes"], "method": "Plane-wave PAW DFT in our DFT code, with static nuclei, in a neutral periodic cell of 48 formula units, Al32Sc16N44As4. Structures were searched with the learned potential PET-MAD, which also proposed the steps, and relaxed on r²SCAN+rVV10's forces at the k-point (¼, ¼, ¼). Values in r²SCAN, PBEsol and LDA are each relaxed again in that functional, on its own lattice, and HSE06's are single points on the r²SCAN+rVV10 structures. Energies, gaps and charges are taken on four k-points that include Γ, after a search for lower electronic states, which also tries spin in the main method, and in the others if the gap is narrow. A gap is between the last filled and the first empty level there, a defect's included. The smooth cutoff is centred at 570 eV, or 510 eV in HSE06. The cell's size and c/a are free, and it keeps its hexagonal shape. The cations are in one fixed quasi-random arrangement. Coordinations are Hoppe's effective ones, with their weighted bond lengths. The dopants' and vacancies' sites aren't searched again in the reversed state, so it can differ in energy. Uniform reversal is a climbing elastic band on which the columns of atoms along c are held in step. The atoms are otherwise free. A barrier is its top over the starting state. That top wasn't tested for a second unstable direction, so a lower way may lie beside it. The polarisation is half the charge that a reversal moves along c, by Berry phases. Those phases, and the images' and the reversed state's energies, are at (¼, ¼, ¼). The steepest slope is the field along c at which the band's own path would run downhill throughout. Nothing is relaxed in a field, so it only estimates the intrinsic coercive field. Real films switch by nuclei and moving walls, at lower fields. The free path holds no atoms, and its barrier depends on the cell's size. It was searched with PET-MAD, on which its way between the saddles rests. The other methods have only the saddle that is highest in the main one.", "known_errors": ["The checks against measurements give mean differences, for r²SCAN+rVV10 unless another method is named. Our marks were set beforehand. A value's is in brackets, and changes between compositions or stresses have to be within 50% of their size, with 80% going the right way.", "The polarisation, against the remanent one of AlScN, AlBN, AlYN, AlGdN, GaScN and ZnMgO films: 7% off on 15 values (mark 10%); the changes are 37% off; 6 of 6 go the right way. This met our marks.", "The steepest slope of a uniform reversal's energy against its polarisation, in stress-free cells, against alloy films' coercive fields: 4.0 times as large on 9 values (mark 50%). This missed our marks. In clamped AlScN it's 6 times. Films switch by nuclei and moving walls.", "That slope's relative changes, against those of coercive fields: the changes are 39% off; 12 of 14 go the right way. This met our marks.", "Barriers have no measured values. Other dopants weren't checked, nor the effects of vacancies.", "VASP's r²SCAN+rVV10 differs by 1% on 6 barriers (of 228 meV per formula unit on average).", "In undoped crystals, on 24 barriers (of 409 meV per formula unit on average), the differences from the RPA are 3% for r²SCAN+rVV10, 4% for r²SCAN, 8% for PBEsol, 4% for LDA and 2% for HSE06.", "The free path is searched twice, the second time harder, and the lower sound one is kept. ", "Our DFT code warns that the Berry phases' mesh is coarse, but 2×2×4 k-points changed 7 polarisations by 0.2% at most.", "Another quasi-random arrangement of the dopants changed 12 uniform barriers by 4% on average, and 19 meV per formula unit at most."], "starting_state": {"r²SCAN+rVV10": {"a_A": 3.322, "c_A": 5.124, "c_over_a": 1.543, "mean_u": 0.3934, "least_and_most_buckling_of_a_column_A": [0.04, 0.72], "volume_per_cation_site_A3": 24.48, "by_element": {"Al": {"coordination": 3.7, "bond_A": 1.913, "bader_charge_e": 2.48}, "Sc": {"coordination": 3.8, "bond_A": 2.117, "bader_charge_e": 1.86}, "N": {"coordination": 3.8, "bond_A": 1.95, "bader_charge_e": -2.3}, "As": {"coordination": 4.5, "bond_A": 2.452, "bader_charge_e": -1.99}}}, "gap_eV": {"r²SCAN+rVV10": 2.11, "HSE06": 2.71}}, "uniform_reversal": {"by the layered hexagonal structure": {"motion": "Each buckled layer flattens, and buckles the other way.", "barrier_meV_per_formula_unit": {"r²SCAN+rVV10": 208.4, "r²SCAN": 217.9, "PBEsol": 163.6, "LDA": 157.6, "HSE06": 209.8}, "polarisation_uC_per_cm2": {"r²SCAN+rVV10": 105.7, "r²SCAN": 105.7, "PBEsol": 104.7, "LDA": 106.0}, "steepest_slope_as_a_field_there_and_back_MV_per_cm": {"r²SCAN+rVV10": [26.2, 27.7], "r²SCAN": [28.0, 28.9], "PBEsol": [21.1, 21.9], "LDA": [20.7, 21.5]}, "reversed_state's_energy_meV_per_formula_unit": {"r²SCAN+rVV10": 8.9, "r²SCAN": 9.5, "PBEsol": 7.2, "LDA": 6.3}, "r²SCAN+rVV10": {"anions'_mean_travel_against_the_cations_A": 1.089, "effective_charge_of_an_anion_over_that_travel_e": -2.97, "images": {"charge_switched_uC_per_cm2": [0.0, 4.8, 12.7, 24.8, 43.7, 73.4, 113.8, 147.9, 173.1, 189.5, 199.9, 206.7, 211.3], "energy_meV_per_formula_unit": [0.0, 8.1, 36.7, 84.0, 139.9, 189.5, 208.1, 189.3, 140.1, 84.9, 41.2, 16.7, 8.9], "largest_force_left_eV_per_A": 0.07}}, "top": {"r²SCAN+rVV10": {"a_A": 3.502, "c_A": 4.404, "c_over_a": 1.258, "mean_u": 0.5069, "least_and_most_buckling_of_a_column_A": [-0.05, 0.01], "volume_per_cation_site_A3": 23.38, "by_element": {"Al": {"coordination": 4.0, "bond_A": 1.966, "bader_charge_e": 2.49}, "Sc": {"coordination": 4.5, "bond_A": 2.155, "bader_charge_e": 1.84}, "N": {"coordination": 4.2, "bond_A": 2.005, "bader_charge_e": -2.31}, "As": {"coordination": 4.8, "bond_A": 2.421, "bader_charge_e": -1.92}}}, "gap_eV": {"r²SCAN+rVV10": 1.24, "HSE06": 1.8}}}}, "lowest_free_path_found": {"search": "PET-MAD relaxed 10 paths, towards 1 reversed state. The one that was kept, by its r²SCAN+rVV10 top, began as the route by the layered hexagonal structure, taken by single columns. It has 19 high summits in PET-MAD, of which r²SCAN+rVV10 refined 1.", "barrier_meV_per_formula_unit": {"r²SCAN+rVV10": 55.8, "r²SCAN": 53.4, "PBEsol": 54.9, "LDA": 56.1, "HSE06": 53.0}, "r²SCAN+rVV10": {"barrier_eV_per_cell": 2.68, "barrier_over_the_lowest_uniform_one": 0.27, "columns_at_the_top": {"under a fifth of the way": 6, "on their way": 2, "over four fifths of the way": 16}}, "top": {"r²SCAN+rVV10": {"a_A": 3.333, "c_A": 5.15, "c_over_a": 1.545, "mean_u": 0.5409, "least_and_most_buckling_of_a_column_A": [-0.73, 0.67], "volume_per_cation_site_A3": 24.77, "by_element": {"Al": {"coordination": 3.7, "bond_A": 1.908, "bader_charge_e": 2.48}, "Sc": {"coordination": 3.7, "bond_A": 2.117, "bader_charge_e": 1.87}, "N": {"coordination": 3.7, "bond_A": 1.946, "bader_charge_e": -2.3}, "As": {"coordination": 4.4, "bond_A": 2.448, "bader_charge_e": -2.01}}}, "gap_eV": {"r²SCAN+rVV10": 1.93, "HSE06": 2.54}}}, "changes": {"from": "AlN with Sc on 33.3% of the cation sites, stress-free", "the barrier to uniform reversal by the layered hexagonal structure, in meV per formula unit": {"r²SCAN+rVV10": 126.6, "r²SCAN": 126.7, "PBEsol": 110.9, "LDA": 111.6, "HSE06": 129.5, "methods_agree_on_the_sign": "yes"}, "the barrier on the lowest free path found, in meV per formula unit": {"r²SCAN+rVV10": -4.2, "r²SCAN": -4.7, "PBEsol": -2.0, "LDA": -0.7, "HSE06": -3.9, "methods_agree_on_the_sign": "too close to tell"}, "the polarisation that reverses by the layered hexagonal structure, in μC/cm²": {"r²SCAN+rVV10": -4.8, "r²SCAN": -5.6, "PBEsol": -3.7, "LDA": -2.6, "methods_agree_on_the_sign": "yes"}}, "r²SCAN+rVV10_structure_at_the_top_by_the_layered_hexagonal_structure": {"cell_A": [[10.505, 0.0, 0.0], [0.0, 12.13, 0.0], [0.0, 0.0, 8.808]], "fractional_positions": {"Al": "0.9980 0.0090 0.9664; 0.1409 0.2599 0.9634; 0.9896 0.1613 0.2143; 0.9924 0.0074 0.4755; 0.1194 0.2657 0.4792; 0.9892 0.1676 0.7271; 0.1456 0.4225 0.7231; 0.9883 0.6702 0.2129; 0.1365 0.9125 0.2308; 0.9795 0.5023 0.4733; 0.9862 0.6659 0.7269; 0.1360 0.9114 0.7103; 0.3054 0.2040 0.1938; 0.5124 0.4179 0.2202; 0.5434 0.2623 0.4644; 0.3346 0.4858 0.9714; 0.5159 0.7410 0.9612; 0.5333 0.9043 0.2066; 0.5487 0.7464 0.4838; 0.5359 0.9019 0.7346; 0.8327 0.2470 0.9633; 0.6776 0.1612 0.2224; 0.6771 0.9987 0.4733; 0.8322 0.2445 0.4805; 0.6739 0.1640 0.7219; 0.8326 0.4115 0.7207; 0.6710 0.4988 0.9701; 0.8403 0.9222 0.2324; 0.6801 0.5003 0.4756; 0.8336 0.7552 0.4736; 0.6841 0.6626 0.7271; 0.8378 0.9207 0.7104", "Sc": "0.1530 0.4213 0.2210; 0.9875 0.5014 0.9683; 0.1573 0.7581 0.9725; 0.1287 0.7440 0.4703; 0.3288 0.0016 0.9739; 0.5167 0.2557 0.9853; 0.3462 0.8954 0.4721; 0.3278 0.2170 0.7383; 0.5164 0.4214 0.7247; 0.3432 0.6618 0.2017; 0.3329 0.4535 0.4723; 0.3313 0.6584 0.7434; 0.6800 0.0017 0.9707; 0.8269 0.4045 0.2242; 0.8323 0.7619 0.9692; 0.6787 0.6626 0.2192", "N": "0.9933 0.0057 0.2298; 0.1329 0.2520 0.2116; 0.9875 0.1657 0.4835; 0.1303 0.4199 0.4796; 0.9918 0.0051 0.7203; 0.1306 0.2663 0.7377; 0.9906 0.1665 0.9666; 0.1635 0.4208 0.9716; 0.9832 0.5147 0.2271; 0.1456 0.7512 0.2208; 0.9702 0.6563 0.4821; 0.1325 0.9110 0.4744; 0.9873 0.5040 0.7234; 0.1443 0.7508 0.7273; 0.9913 0.6693 0.9698; 0.1500 0.9283 0.9761; 0.5339 0.2600 0.2248; 0.5306 0.4175 0.4739; 0.5273 0.2533 0.7300; 0.3161 0.1955 0.9796; 0.5071 0.4295 0.9774; 0.3438 0.4823 0.2175; 0.5156 0.7523 0.2167; 0.5442 0.8955 0.4814; 0.3198 0.4786 0.7328; 0.5272 0.7435 0.7369; 0.3440 0.6595 0.9705; 0.5148 0.9002 0.9692; 0.6777 0.9990 0.2318; 0.8344 0.2331 0.2293; 0.6777 0.1607 0.4785; 0.8307 0.4085 0.4823; 0.6798 0.0005 0.7192; 0.8308 0.2486 0.7223; 0.6834 0.1670 0.9742; 0.8203 0.4040 0.9690; 0.6644 0.4956 0.2258; 0.8436 0.7643 0.2323; 0.6882 0.6592 0.4822; 0.8375 0.9196 0.4760; 0.6884 0.5066 0.7271; 0.8334 0.7587 0.7190; 0.6719 0.6564 0.9707; 0.8505 0.9278 0.9759", "As": "0.3427 0.0134 0.2535; 0.3303 0.2216 0.4547; 0.3402 0.0107 0.6945; 0.3486 0.6675 0.4728"}}, "run_times": ["one route's r²SCAN+rVV10 relaxations and elastic bands in our DFT code, with starts and steps from PET-MAD (96 atoms): 1,224 s on 8 vCPUs (AMD EPYC 9755).", "a search for paths with PET-MAD, and its r²SCAN+rVV10 saddles in our DFT code, 2 runs (96 atoms): 2,390 to 6,533 s each on 16 vCPUs (AMD EPYC 9755, Intel Xeon Platinum 8375C).", "r²SCAN+rVV10 single points in our DFT code, with a search for lower electronic states and Bader charges (96 atoms): 1,000 s on 8 vCPUs (AMD EPYC 9755).", "the phases, bands and saddle relaxed again in r²SCAN, in our DFT code, with steps from PET-MAD (96 atoms): 683 s on 8 vCPUs (AMD EPYC 9755).", "r²SCAN single points in our DFT code, with a search for lower electronic states (96 atoms): 728 s on 8 vCPUs (AMD EPYC 9755).", "the phases, bands and saddle relaxed again in PBEsol, in our DFT code, with steps from PET-MAD (96 atoms): 734 s on 8 vCPUs (AMD EPYC 9755).", "PBEsol single points in our DFT code, with a search for lower electronic states (96 atoms): 168 s on 8 vCPUs (AMD EPYC 9755).", "the phases, bands and saddle relaxed again in LDA, in our DFT code, with steps from PET-MAD (96 atoms): 586 s on 8 vCPUs (AMD EPYC 9755).", "LDA single points in our DFT code, with a search for lower electronic states (96 atoms): 198 s on 8 vCPUs (AMD EPYC 9755).", "HSE06 single points in our DFT code, with a search for lower electronic states (96 atoms): 101 s on one H100.", "r²SCAN+rVV10 single points in our DFT code, with a search for lower electronic states and Berry phases (96 atoms): 560 s on 8 vCPUs (AMD EPYC 9755).", "r²SCAN single points in our DFT code, with a search for lower electronic states and Berry phases (96 atoms): 600 s on 8 vCPUs (AMD EPYC 9755).", "PBEsol single points in our DFT code, with a search for lower electronic states and Berry phases (96 atoms): 148 s on 8 vCPUs (AMD EPYC 9755).", "LDA single points in our DFT code, with a search for lower electronic states and Berry phases (96 atoms): 154 s on 8 vCPUs (AMD EPYC 9755)."]}